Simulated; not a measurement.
{"formula": "Ba4PtAg", "space_group": "C2/c", "property": "one free layer's structure and bands, and the energy to peel it off the crystal", "method": {"name": "r²SCAN+rVV10", "program": "dft", "known_error": "In our tests its exfoliation energies lay within the wide scatter of measurements for three crystals and 35% under the one measurement for a fourth, and of gapless layers only graphene has been compared, whose work function it put 0.3 eV too low."}, "notes": ["The layer's values leave out spin–orbit coupling.", "The layer was relaxed with about 14 Å of vacuum between its images, keeping its symmetry, and wasn't tested for distortions or unstable vibrations. Its cell is converged to about 0.3% by its stress, with any steps made between relaxations in fixed cells.", "The space group and the ground state are the bulk crystal's, as are the sizes of the errors in the later notes, though their warnings about the method hold for the layer too."], "caution": "Some of these results are doubtful; see the notes after them.", "structure": {"free_layer": {"layer_group_in_its_standard_setting": "p112/a", "cell": {"a": 7.9, "b": 7.898, "gamma": 106.22}, "columns": ["element", "x", "y", "height_Å"], "atoms": [["Ba", 0.5319, 0.7485, -3.393], ["Ba", 0.9681, 0.2515, -3.393], ["Ba", 0.0083, 0.7711, -0.956], ["Ba", 0.4917, 0.2289, -0.956], ["Ba", 0.5083, 0.7711, 0.956], ["Ba", 0.9917, 0.2289, 0.956], ["Ba", 0.0319, 0.7485, 3.393], ["Ba", 0.4681, 0.2515, 3.393], ["Pt", 0.75, 0.0, -1.357], ["Pt", 0.25, 0.0, 1.357], ["Ag", 0.25, 0.5, -1.303], ["Ag", 0.75, 0.5, 1.303]], "relaxed_in": "r²SCAN+rVV10"}, "bulk_crystal": {"cell": {"a": 9.459, "b": 18.255, "c": 7.968, "beta": 125.57}, "sites": [["Ba", "8f", 0.2314, 0.1852, 0.2436], ["Ba", "8f", 0.2315, 0.0537, 0.7319], ["Pt", "4e", 0, 0.0688, 0.25], ["Ag", "4e", 0, 0.5711, 0.25]], "relaxed_in": "r²SCAN+rVV10", "starting_structure": "a calculated one from the Alexandria database"}}, "values": {"exfoliation_energy_meV_per_Å2": 35.8, "exfoliation_energy_meV_per_atom": 183, "layer_band_gap_eV": 0.0, "layer_states_at_fermi_level_per_eV_per_atom": 0.77, "layer_work_function_eV": 2.4, "layer_magnetic_order": null, "layer_thickness_between_outermost_nuclei_Å": 6.79, "layer_strain_when_freed_percent": {"least": -2.7, "greatest": 0.4}, "layer_spacing_in_the_crystal_Å": 9.13, "shortest_contact_between_layers_Å": 4.55}, "ground_state": {"method": "r²SCAN+rVV10", "program": "dft", "energy_above_hull_meV_per_atom": 65, "magnetic_order": "ferromagnetic", "kind_of_order_is_decided_in_this_method": false}, "notes_on_the_results": {"notes": ["Those differ slightly, which adds to the error of any difference between the runs, and can by itself fail a check.", "The crystal's moments died in the free layer, and its values are without them. But its runs passed through a lower state on the way, so it may well be magnetic, and no order is given.", "The shortest contact between the crystal's layers is Ba–Ba, which may be partly a chemical bond, unlike those in the van der Waals crystals of our tests.", "The remaining notes are on the crystal's structure and ground state.", "The magnetic order is undecided, since no order with opposed spins was tried. DFT often gives a metal weak moments that the real one lacks, so this one's may not be real."]}, "run_times": {"this_property": ["r²SCAN+rVV10 single point, 5 runs (12 atoms, 392 k-points, spin-polarised): 2.5 to 6.3 min each on 16 vCPUs (AMD EPYC), summing to 20 min.", "r²SCAN+rVV10 single point, 4 runs (12 atoms, 49 k-points, cell with vacuum): from 36 s to 6.2 min (spin-polarised) on 16 vCPUs, summing to 12 min.", "r²SCAN+rVV10 relaxation in a fixed cell, 6 runs (12 atoms, 49 k-points, cell with vacuum): from 83 s (3 steps) to 4.2 min (6 steps) on 16 vCPUs, summing to 14 min.", "r²SCAN+rVV10 single point with band energies (12 atoms, 49 k-points, bands at 108 k-points, cell with vacuum): 55 s on 16 vCPUs (AMD EPYC).", "Together these used 13 vCPU-hours."]}}